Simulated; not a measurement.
{"formula": "Li2CoAgH6", "space_group": "P-3m1", "property": "effective masses", "method": {"name": "r²SCAN without spin–orbit coupling or phonons, as the bare bands' conductivity masses, averaged over each edge's carriers at 300 K", "program": "The DFT code and BoltzTraP2 26.3.1", "known_error": "We have no test on the edges of a gap that may lie between d levels, whose masses depend strongly on the functional."}, "notes": ["A carrier's mass is the harmonic mean over directions.", "The distance to the next band is the least at one k-point, among the states within 0.1 eV of the edge.", "Spin–orbit coupling splits a degenerate valence top, and can make the holes' density-of-states mass lighter.", "The remaining notes are on the crystal's structure and ground state.", "The gap in r²SCAN is typically 20 to 30% too narrow, by our tests.", "r²SCAN puts the magnetic metals Cr, Fe and Co too low in energy beside many of their compounds, so this crystal's energy above the hull may be too high."], "values": {"electron_mass_mₑ": 0.58, "electron_masses_by_direction_mₑ": {"in the ab plane": 0.56, "along c": 0.63}, "electron_density_of_states_mass_mₑ": 1.3, "effective_density_of_conduction_states_at_300_K_per_cm3": 3.6e+19, "conduction_bottom_at": "L", "distance_to_the_next_conduction_band_eV": 1.89, "hole_mass_mₑ": 1.1, "hole_masses_by_direction_mₑ": {"in the ab plane": 1.3, "along c": 0.83}, "hole_density_of_states_mass_mₑ": 1.7, "effective_density_of_valence_states_at_300_K_per_cm3": 5.8e+19, "valence_top_at": "A", "distance_to_the_next_valence_band_eV": 0.0}, "structure": {"cell": {"a": 4.585, "c": 5.117}, "sites": [["Li", "2d", "1/3", "2/3", 0.1074], ["Co", "1a", 0, 0, 0], ["Ag", "1b", 0, 0, 0.5], ["H", "6i", 0.1585, 0.8415, 0.8301]], "relaxed_in": "r²SCAN", "starting_structure": "a calculated one from the Alexandria database"}, "ground_state": {"method": "r²SCAN", "program": "dft", "energy_above_hull_meV_per_atom": 60, "magnetic_order": "none"}, "notes_on_the_results": {"notes": ["Two bands meet at the valence top, to within 5 meV."]}, "run_times": {"this_property": ["r²SCAN single point with band energies, 2 runs (10 atoms, 5×5×5 k-mesh): 9 s (bands at 81 k-points) and 9 s (bands at 243 k-points) on 4 vCPUs (Intel Xeon).", "r²SCAN single point with band energies, 3 runs (10 atoms, 5×5×5 k-mesh): from 6 s to 8 s (both of those: bands at 320 k-points) on 16 vCPUs (Intel Xeon), summing to 21 s.", "BoltzTraP2, band interpolation and Boltzmann transport (10 atoms, 4 bands, 540 irreducible k-points): 15 s on 4 vCPUs (Intel Xeon).", "Together these used 7.8 vCPU-minutes."]}}